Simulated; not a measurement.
{"formula": "ZnPtTeO6", "space_group": "P-31c", "property": "spin–orbit splittings at the band edges", "method": {"name": "r²SCAN with spin–orbit coupling", "program": "dft", "known_error": "In our tests on 11 semiconductors with no atom heavier than tellurium, r²SCAN's split-off energies were typically 5% under the measured ones (in Carrier and Wei, arXiv:cond-mat/0403409), while its gaps are usually too narrow, and its spin splittings have had only one test against measurement (Sakano et al., arXiv:1205.3005)."}, "notes": ["The bands, and so the gap, were made self-consistent with spin–orbit coupling, with no atom moved.", "The crystal has an inversion, which with time reversal keeps every level twofold, so no band's spins are split.", "Coordinates of k are in the reciprocal axes of the conventional cell.", "The remaining notes are on the crystal's structure and ground state.", "The gap of an oxide of Zn, Cd, In or tetravalent Sn in r²SCAN is often half the real one."], "structure": {"cell": {"a": 5.136, "c": 8.893}, "sites": [["Zn", "2b", 0, 0, 0], ["Pt", "2c", "1/3", "2/3", 0.25], ["Te", "2d", "2/3", "1/3", 0.25], ["O", "12i", 0.0091, 0.3541, 0.6317]], "relaxed_in": "r²SCAN", "starting_structure": "a calculated one from the Alexandria database"}, "values": {"r²SCAN_gap_without_the_coupling_eV": 2.08, "r²SCAN_gap_with_the_coupling_eV": 2.05, "valence_top_at": "near k = (0.54, −0.08, 0.37)", "conduction_bottom_at": "Γ", "valence_spin_splitting_meV": 0, "valence_spin_splitting_coefficient_α_eV_Å": 0, "conduction_spin_splitting_meV": 0, "conduction_spin_splitting_coefficient_α_eV_Å": 0}, "ground_state": {"method": "r²SCAN", "program": "dft", "energy_above_hull_meV_per_atom": 9, "magnetic_order": "none"}, "notes_on_the_results": {"notes": ["Without the coupling, neither edge is a threefold level that lies clear of the other bands, so no split-off energy is given.", "The remaining notes are on the crystal's structure and ground state.", "The crystal lies 9 meV per atom above another structure of this formula, one built by analogy with a form of NiPtTeO₆, in space group P4_2nm."]}, "run_times": {"this_property": ["r²SCAN+SOC single point with band energies (18 atoms, 48 k-points, with a search for the band edges over many further k-points): 16 s on 16 vCPUs (AMD EPYC)."]}}